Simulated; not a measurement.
{"formula": "HgAu2Se2", "space_group": "C2/m", "property": "refractive index and optical absorption", "method": {"name": "r²SCAN+rVV10 by independent particles, moved to HSE06's gap, without excitons, local fields, phonons or spin–orbit coupling", "program": "dft", "known_error": "In our tests on 54 crystals with direct gaps over 1.2 eV, it missed the refractive index measured below the gap by 3% on average, while Abbe numbers were about a quarter too high, and absorption near the edge was often only half the measured."}, "notes": ["Local fields would lower the index and the absorption most for light polarised perpendicular to its layers. In our tests on four layered semiconductors, that index less the one within the layers was 0.2 to 0.6 too high, so a large birefringence may be half the real one, and a small one many times too small or of the wrong sign. If p, d or f levels of Hg and Au form a band edge, spin–orbit coupling mixes them, which can shrink the spread between polarisations.", "The onsets share the error of HSE06's gap. In our tests on 150 semiconductors to which it gave 1 to 4 eV, HSE06 missed the measured gap by 0.3 eV on average, and was up to about 1 eV too narrow in ionic ones.", "Coordinates of k are in the reciprocal axes of the conventional cell.", "The remaining notes are on the crystal's structure and ground state.", "The gap in r²SCAN+rVV10 is typically 20 to 30% too narrow, by our tests."], "caution": "Some of these results are doubtful; see the notes after them.", "structure": {"cell": {"a": 7.832, "b": 7.236, "c": 4.694, "beta": 103.47}, "sites": [["Hg", "2a", 0, 0, 0], ["Au", "4f", 0.25, 0.25, 0.5], ["Se", "4i", 0.2888, 0, 0.8532]], "relaxed_in": "r²SCAN+rVV10", "starting_structure": "a calculated one from the Open Quantum Materials Database"}, "values": {"refractive_index_at_long_wavelengths": 3.01, "electronic_permittivity": 9.06, "refractive_index_at_589_nm": 3.62, "refractive_index_at_589_nm_by_polarisation": {"at 27° from c": 3.26, "along b": 3.26, "at 13° from a": 4.24}, "birefringence_at_long_wavelengths": 0.35, "birefringence_at_589_nm": 0.985, "abbe_number": null, "onset_of_direct_absorption_at_1_per_μm_eV": 2.07, "onset_above_band_gap_eV": 0.01, "onset_of_direct_absorption_at_10_per_μm_eV": 2.47, "direct_absorption_at_589_nm_per_μm": 2.0, "efficiency_of_an_ideal_solar_cell_0.5_μm_thick_by_direct_absorption_percent": 20.8}, "ground_state": {"method": "r²SCAN+rVV10", "program": "dft", "energy_above_hull_meV_per_atom": 37, "magnetic_order": "none"}, "notes_on_the_results": {"notes": ["Every transition is moved up by 0.51 eV, which makes the least direct gap 2.06 eV, as in HSE06. That is also its band gap.", "The transition across r²SCAN+rVV10's least direct gap, at the zone-boundary point k = (1, 0, 0), is allowed: its Kane energy 2|p|²/m is 3.25 eV, as a mean over polarisations.", "Some polarisation reaches 1 per μm at 2.06 eV, and at 2.62 eV all of them do, a spread of 0.56 eV. The first polarisation lies at 11° from a and the last along b, 90° apart.", "Up to 9 eV, the mean ε₂, smoothed by 0.1 eV, has a peak of 14 at 4.0 eV.", "Light of 589 nm lies above the direct gap, so the index there is the real part of a complex one, which we haven't tested and which can change fast with the wavelength. The mean index rises by 0.3434 from 656 to 486 nm, for an Abbe number of 7.6, which doesn't count, since the crystal absorbs at or near those wavelengths.", "Sunlight (AM1.5G) offers 13.3 mA/cm² above the band gap of 2.06 eV, of which a film 500 nm thick on a mirror, with no reflection at its front, absorbs 12.9. With only the radiative loss of a perfect absorber with that gap, a film's efficiency would be 20.8%.", "Spin–orbit coupling, which is left out, narrows the band gap by 0.11 eV, but hardly changes the least direct one."]}, "run_times": {"this_property": ["HSE06 single point with band energies, 2 runs (5 atoms, 75 k-points): 11 s (bands at 1 k-point) and 17 s (bands at 5 k-points) on 16 vCPUs (Intel Xeon).", "r²SCAN+rVV10 single point with independent-particle optics (5 atoms, 120 k-points, 60-point k-mesh for the optics, 70 bands, k·p interpolation between the k-points): 49 s on 4 vCPUs (Intel Xeon).", "r²SCAN+rVV10 single point with independent-particle optics (5 atoms, 120 k-points, 1 k-point for the optics, 10 empty bands): 25 s on 4 vCPUs (Intel Xeon).", "Together these used 12 vCPU-minutes."]}}